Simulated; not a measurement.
{"property": "core-level binding energies and their shifts (XPS)", "surface": "bare Cu(111)", "species": "HfI4 (hafnium tetraiodide), adsorbed whole. Its Hf is bonded to 4 Cu of the surface; 2 of its I are each bonded to 1 Cu of the surface; 2 of its I are each bonded to 3 Cu of the surface.", "structure_from": "r²SCAN+rVV10 in our DFT code relaxed it, after a search with a learned potential. It's the lowest structure found in which the adsorbate stays whole, and its reactions, which may lead lower, weren't searched for. In that functional it lies at -2.82 eV from the clean slab and the free adsorbate.", "series": ["Core levels after adsorption of compounds of Hf on bare Cu(111), changing the ligands", "Core levels after adsorption of the compounds MI4 on bare Cu(111), changing the central atom M", "Core levels after adsorption of HfI4 on the close-packed faces of bare metals, changing the metal", "Core levels after adsorption of HfI4 on the metals, nitrides and oxides that meet in selective deposition, changing the surface"], "slab": "The slab was cut from the bulk crystal, with 4 atomic layers. The lowest 2 are held at the bulk's places. Here its cell has 64 Cu, Hf and 4 I in all, on 0.88 nm², which makes 1.14 of the added species per nm².", "definition": "A binding energy is the energy that takes one electron out of that atom's core shell, with the other electrons relaxed and the nuclei held, as in the main line of an X-ray photoelectron spectrum (XPS). It counts from the Fermi level. For a shift from a gas, the clean face's work function is added. A shift is this line less the other, so that a positive one is a higher binding energy. Its initial-state part is the change in the depth of the shell's Kohn–Sham level without a hole, and its final-state part is the rest, which is negative where the hole is better screened. Satellites, multiplets and vibrations are left out.", "method": "Plane-wave PAW DFT in VASP 6.6.1, in r²SCAN, RPBE and PBEsol, all on that one structure, with a cutoff of 450 eV, real-space projectors, Gaussian smearing of 0.15 eV, a shifted 4×4 mesh, and the Coulomb kernel cut off across the vacuum. The PAW files are Cu, Hf_sv_GW and I. Each energy is the difference of two self-consistent total energies, with and without the hole (ΔSCF). The hole is spherical and has no spin, and the rest of the core is frozen. The runs have no spin. The electron goes to the Fermi level. Our own classical correction, for a charge and its mirror image with the calculated dipole, takes out the repulsion of the hole's periodic images. Charges are Bader's, from critic2, and count the hole's own. They're only a rough guide to a shift, since a hole makes its atom's basin swell, and the border between two atoms of one element moves easily. So a species' gain of Bader electrons overstates what the hole draws from the slab, most of all where its atom is bonded to the surface. A bond here is a distance within about 0.4 Å of the sum of two covalent radii.", "scale": "The calculation gives only differences, so each functional is made to match one measured line of each element, which no shift depends on: Hf 4f7/2 at 14.2 eV from the Fermi level in hafnium (as given by the X-Ray Data Booklet); I 3d5/2 at 627.56 eV in HI gas (as given by Beach, 1985); Cu 2p3/2 at 932.7 eV from the Fermi level in copper (as given by the X-Ray Data Booklet).", "known_errors": "Our lab check was on faces of metals, clean and with atoms or small molecules. r²SCAN missed 19 measured shifts of the substrate's own top atoms by 0.07 eV on average, or 20% of their mean size (RPBE by 0.06 eV and PBEsol by 0.06 eV), and by 0.1 at most, and had the right sign in 15 of the 15 of 0.2 eV or more. It missed 34 binding energies by 0.20 eV on average, or 0.05% (RPBE by 0.26 eV and PBEsol by 0.27 eV), and by 0.7 at most. In a change of those from one species or surface to another it missed by 0.29 eV, or 23% of the changes' mean size. That met our own marks. It had no case like this one, with such a species on this sort of substrate, so these values' errors may be larger. A transition metal's own line in a compound is less sure: r²SCAN missed 6 measured shifts of Ti, Cr, Fe and Co between gases by 0.45 eV on average, or 18% (HSE06 by 0.30 eV). The scale of Hf is set in a metallic crystal, and carries over to other materials less well. On such scales r²SCAN's binding energies of gases were off from measurements by -0.1 to +0.1 eV for Sn, -1.2 to -0.3 eV for Ti, -1.1 to -0.3 eV for Cr, +0.3 to +0.4 eV for Fe and +0.2 to +0.9 eV for Co (at most 0.3%), and no other element was tested. A distance between such a line and another element's has that error too, and shifts between like compounds should be surer. On the molecules by which we chose the PAW files, r²SCAN's shifts differed on average from those of all-electron PySCF, whose whole core relaxes, by 0.04 eV for Hf (2%; 3 molecules; 0.25 eV in the final-state part alone), 0.05 eV for I (1%; 3 molecules; 0.32 eV in the final-state part alone) and 0.09 eV for Cu (16%; 3 molecules; 0.10 eV in the final-state part alone). In tests on Al, Cu or Ru, a line moved by 0.02 eV on average and 0.07 at most with the holes twice as far apart, at the same coverage (6 holes, in PBEsol); by 0.01 eV on average and 0.02 at most with a finer k-mesh (6 holes, in PBEsol); by 0.04 eV on average and 0.14 at most with a cutoff of 600 eV and exact projectors (6 holes, in r²SCAN). At the top of a tall species the holes' distance moved one by 0.11 eV. No thicker slab of a metal was tested. No shift of a surface species from a free molecule was checked against measurements, and such a one also has the error of the face's vacuum level. The lines are for this coverage, and include the field of the species in the other cells. In three PBEsol tests outside metals, a quarter of the coverage moved a line by 0.14 to 0.37 eV, or 14 to 27% of the species' change to the vacuum level. A line also depends on its structure: bonds 0.02 Å shorter moved one molecule's Hf 4f by 0.22 eV.", "substrate": {"about": "Its own lines are of a hole in a supercell of 64 atoms of the bulk crystal, at the slab's calculated lattice. The scales' crystals have lattices of their own, so even a pure metal's line can differ a little from the one that sets its scale.", "binding_energy_eV": {"Cu 2p3/2": {"r²SCAN": 932.8, "RPBE": 932.81, "PBEsol": 932.81}}, "clean_face's_work_function_eV": {"r²SCAN": 4.85, "RPBE": 4.61, "PBEsol": 4.92}, "work_function_with_the_species_in_r²SCAN_eV": 4.36}, "lines": [{"line": "Hf 4f7/2", "atom": "Hf1", "which_is": "Hf in HfI4, bonded to 4 I, and to 4 Cu of the surface", "atoms_like_it_with_itself": 1, "bond_lengths_ang": {"I": [2.83, 2.83, 2.91, 2.91], "surface Cu": [2.39, 3.2, 3.24, 3.24]}, "height_over_the_clean_face's_outermost_heavy_atom_ang": 2.1, "binding_energy_eV": {"r²SCAN": 15.83, "RPBE": 15.68, "PBEsol": 15.64}, "shifts": [{"from": "free HfI4's Hf bonded to 4 I", "eV": {"r²SCAN": -2.61, "RPBE": -2.63, "PBEsol": -2.39}, "initial-state_part_in_r²SCAN_eV": -0.05, "final-state_part_in_r²SCAN_eV": -2.56}], "in_r²SCAN": {"bader_charge_without_and_with_the_hole_e": [1.76, 1.3], "species'_gain_of_bader_electrons_with_the_hole": 1.22, "correction_for_the_hole's_images_already_included_eV": 0.0}}, {"line": "I 3d5/2", "atom": "I2", "which_is": "I in HfI4, bonded to Hf, and to 3 Cu of the surface", "atoms_like_it_with_itself": 2, "bond_lengths_ang": {"Hf": [2.91], "surface Cu": [2.84, 2.91, 2.94]}, "height_over_the_clean_face's_outermost_heavy_atom_ang": 2.5, "binding_energy_eV": {"r²SCAN": 619.85, "RPBE": 619.9, "PBEsol": 619.87}, "shifts": [{"from": "free HfI4's I bonded to Hf", "eV": {"r²SCAN": -1.6, "RPBE": -1.72, "PBEsol": -1.53}, "initial-state_part_in_r²SCAN_eV": 0.79, "final-state_part_in_r²SCAN_eV": -2.39}], "in_r²SCAN": {"bader_charge_without_and_with_the_hole_e": [-0.45, -0.02], "species'_gain_of_bader_electrons_with_the_hole": 0.72, "correction_for_the_hole's_images_already_included_eV": -0.01}}, {"line": "I 3d5/2", "atom": "I3", "which_is": "I in HfI4, bonded to Hf, and to Cu of the surface", "atoms_like_it_with_itself": 2, "bond_lengths_ang": {"Hf": [2.83], "surface Cu": [2.76]}, "height_over_the_clean_face's_outermost_heavy_atom_ang": 2.9, "binding_energy_eV": {"r²SCAN": 619.67, "RPBE": 619.72, "PBEsol": 619.69}, "shifts": [{"from": "free HfI4's I bonded to Hf", "eV": {"r²SCAN": -1.77, "RPBE": -1.89, "PBEsol": -1.71}, "initial-state_part_in_r²SCAN_eV": 0.46, "final-state_part_in_r²SCAN_eV": -2.23}], "in_r²SCAN": {"bader_charge_without_and_with_the_hole_e": [-0.48, 0.0], "species'_gain_of_bader_electrons_with_the_hole": 0.73, "correction_for_the_hole's_images_already_included_eV": -0.01}}, {"line": "Cu 2p3/2", "atom": "Cu4", "which_is": "surface Cu bonded to 9 Cu, and to I and Hf of the species", "atoms_like_it_with_itself": 3, "bond_lengths_ang": {"Cu": "2.51 to 2.61", "species I": [2.76], "species Hf": [3.24]}, "height_over_the_clean_face's_outermost_heavy_atom_ang": 0.1, "binding_energy_eV": {"r²SCAN": 932.72, "RPBE": 932.72, "PBEsol": 932.71}, "shifts": [{"from": "the substrate's own line", "eV": {"r²SCAN": -0.08, "RPBE": -0.09, "PBEsol": -0.1}, "initial-state_part_in_r²SCAN_eV": -0.15, "final-state_part_in_r²SCAN_eV": 0.07}], "in_r²SCAN": {"bader_charge_without_and_with_the_hole_e": [0.04, 0.55], "range_of_the_like_atoms'_initial-state_shifts_from_this_one_eV": [-0.08, 0.0], "correction_for_the_hole's_images_already_included_eV": 0.0}}, {"line": "Cu 2p3/2", "atom": "Cu5", "which_is": "surface Cu bonded to 9 Cu, and to Hf of the species", "atoms_like_it_with_itself": 1, "bond_lengths_ang": {"Cu": "2.35 to 2.54", "species Hf": [2.39]}, "height_over_the_clean_face's_outermost_heavy_atom_ang": -0.3, "binding_energy_eV": {"r²SCAN": 933.38, "RPBE": 933.37, "PBEsol": 933.36}, "shifts": [{"from": "the substrate's own line", "eV": {"r²SCAN": 0.58, "RPBE": 0.56, "PBEsol": 0.55}, "initial-state_part_in_r²SCAN_eV": 0.96, "final-state_part_in_r²SCAN_eV": -0.38}], "in_r²SCAN": {"bader_charge_without_and_with_the_hole_e": [-0.41, 0.04], "correction_for_the_hole's_images_already_included_eV": 0.0}}, {"line": "Cu 2p3/2", "atom": "Cu6", "which_is": "surface Cu bonded to 9 Cu, and to I of the species", "atoms_like_it_with_itself": 5, "bond_lengths_ang": {"Cu": "2.49 to 2.53", "species I": [2.92]}, "height_over_the_clean_face's_outermost_heavy_atom_ang": 0.0, "binding_energy_eV": {"r²SCAN": 932.68, "RPBE": 932.68, "PBEsol": 932.67}, "shifts": [{"from": "the substrate's own line", "eV": {"r²SCAN": -0.12, "RPBE": -0.13, "PBEsol": -0.14}, "initial-state_part_in_r²SCAN_eV": -0.27, "final-state_part_in_r²SCAN_eV": 0.15}], "in_r²SCAN": {"bader_charge_without_and_with_the_hole_e": [0.02, 0.52], "correction_for_the_hole's_images_already_included_eV": 0.0}}], "agreement_of_the_functionals": {"shifts_whose_sign_they_agree_on": 5, "shifts_whose_sign_they_disagree_on": 0, "other_shifts_within_0.1_eV_of_zero_in_one_or_more": 1, "their_mean_span": "0.11 eV, or 10% of the shifts' mean size"}, "clean_face's_top_atoms'_binding_energies_in_r²SCAN_eV": ["Cu bonded to 9 Cu, 0.0 Å deep: 932.48", "Cu bonded to 12 Cu, 2.0 Å deep: 932.77"], "structure": {"about": "In Å, with z along the outward normal. The atoms with lines are numbered, and the rest of the species and the slab's nearest atoms follow.", "cell_ang": [[10.07, 0.0, 0.0], [-5.035, 8.721, 0.0], [0.0, 0.0, 20.0]], "atoms": ["Hf1 0.00 0.00 0.00", "I2 -2.45 -1.53 0.39", "I3 1.43 -2.32 0.74", "Cu4 1.24 -2.21 -2.02", "Cu5 -0.01 -0.04 -2.39", "Cu6 3.77 2.15 -2.11", "I 2.44 1.53 0.41", "I -1.45 2.32 0.73", "Cu -1.30 0.70 -4.22", "Cu -0.01 -1.55 -4.21", "Cu 1.29 0.70 -4.23", "Cu 6.27 2.14 -2.15", "Cu 5.02 4.32 -2.15", "Cu 2.51 2.85 -4.17", "Cu 5.02 2.86 -4.17", "Cu -1.27 -2.22 -2.10", "Cu 2.50 -0.03 -2.11", "Cu 5.02 -0.04 -2.17", "Cu 2.50 4.32 -2.17", "Cu 3.77 0.68 -4.17", "Cu 2.51 -4.39 -2.15", "Cu 1.24 2.13 -2.09", "Cu 3.77 -2.22 -2.14", "Cu -2.53 -0.04 -2.11", "Cu -1.28 2.13 -2.01", "Cu 2.50 -1.50 -4.14", "Cu 1.26 -3.67 -4.16", "Cu -3.81 -2.23 -2.11", "Cu -0.01 2.84 -4.13", "Cu 2.52 7.22 -4.17", "Cu 3.77 5.04 -4.17", "Cu -3.78 0.68 -4.16"]}, "run_times": ["the ground state of a slab in VASP, in PBEsol and then RPBE and then r²SCAN (69 atoms): 2,122 s on 16 vCPUs (AMD EPYC).", "a core hole of a slab in VASP, in PBEsol and then RPBE and then r²SCAN, 6 runs (69 atoms): 1,574 to 4,103 s each on 16 vCPUs (AMD EPYC)."]}